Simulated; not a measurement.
{"formula": "SrCuScSe2S", "space_group": "Cmcm", "property": "point defect", "of": {"defect": "Li on Sr's site"}, "method": {"name": "r²SCAN supercell at one k-point, searched from several starting structures in PBEsol, corrected for its size, and set against HSE06's band edges", "program": "VASP 6.6.1, with our DFT code for the band edges and the permittivity, and pydefect 0.10.1 for the correction", "known_error": "Twenty-four acceptors' levels were 0.26 eV from measured ones on average, and mostly too deep; formation energies were 0.5 eV off for Schottky and Frenkel pairs, nearly all in halides, and a like calculation of neutral oxygen vacancies was 0.8 eV off."}, "notes": ["Charges from +1 to −1 were calculated, in a supercell of 60 atoms whose images lie 9.9 Å apart. There, at one mean-value k-point, away from Γ, VASP relaxed nine defect structures with PBEsol, and then, with r²SCAN, the best at each charge that the defect held. A relaxation stops, often at its first step in the second functional, once it is predicted to gain under 4 meV more in the first or 8 meV in the second, and that gain is counted. One that runs out of steps may have up to 50 meV left. The size correction (after Kumagai and Oba) uses a static permittivity of 14 to 21 by axis.", "Only the nearest neighbours are listed, so longer bonds may be left out.", "The remaining notes are on the crystal's structure and ground state.", "r²SCAN puts Cu's and Ag's filled d levels too high, so such a compound's gap is typically 0.6 to 1.1 eV too narrow, and can close."], "values": {"host_band_gap_eV": 1.62, "stable_charges": [0, -1], "transition_levels": [{"charges": "0/-1", "above_valence_band_eV": 0.02, "below_conduction_band_eV": 1.59, "kind": "shallow acceptor"}], "formation_energy_with_fermi_level_at_valence_band_top_eV": {"0": 1.01, "-1": 1.03}, "formation_energy_with_fermi_level_in_mid_gap_eV": 0.23, "growth_for_these_energies": {"favours_the_defect": "most", "chemical_potentials_from_elements_at_0_K_eV": {"Li": -2.01, "Sr": -4.45}, "in_equilibrium_with": ["solid CuSe from our own calculations", "solid LiScS₂ from the Materials Project", "solid LiScSe₂ (structure by analogy)"]}}, "structure": {"cell": {"a": 3.935, "b": 13.292, "c": 9.914}, "sites": [["Sr", "4c", 0, 0.2606, 0.25], ["Cu", "4c", 0, 0.5253, 0.25], ["Sc", "4a", 0, 0, 0], ["Se", "8f", 0, 0.3635, 0.5564], ["S", "4c", 0, 0.9319, 0.25]], "relaxed_in": "r²SCAN", "starting_structure": "a calculated one from the Open Quantum Materials Database"}, "ground_state": {"method": "r²SCAN", "program": "our DFT code", "energy_above_hull_meV_per_atom": 0, "magnetic_order": "none"}, "notes_on_the_results": {"notes": ["Aligned by the mean electrostatic potential, HSE06's valence-band top lies 0.49 eV below r²SCAN's, and its conduction-band bottom 0.15 eV above r²SCAN's, whose gap is 0.98 eV with the supercell's settings. Unless it is said below, a deep level stays put while those edges move, so its depth changes by that edge's shift.", "The level (0/−1) is shallow: no deeper state of its hole was found by a search that began in PBEsol, and a hydrogen-like model with a calculated band mass of 0.54 free-electron masses binds it by roughly 0.023 eV.", "At a charge of −1, it has 3 Se at 2.60 to 2.72 Å, 2 S at 3.14 Å and 1 Cu at 3.70 Å, where Sr had 2 S at 3.01 Å, 6 Se at 3.21 to 3.33 Å and 1 Cu at 3.52 Å (of which 3 Se are now 3.83 to 4.18 Å away), and lies 0.9 Å off the site.", "With the Fermi level less than 0.58 eV below the conduction-band bottom its energy is below zero, so it would form until it had pushed the Fermi level back."]}, "run_times": {"this_property": ["Our DFT code, r²SCAN single point (12 atoms, 48 k-points): 14 s on 4 vCPUs (Intel Xeon).", "Our DFT code, HSE06 single point with band energies (12 atoms, 81 k-points, bands at 1 k-point): 94 s on 16 vCPUs (AMD EPYC).", "Our DFT code, r²SCAN single point with band energies (12 atoms, 96 k-points, bands at 4 k-points): 33 s on 4 vCPUs (Intel Xeon).", "Our DFT code, r²SCAN DFPT Γ-point phonons, permittivity and Born charges with their ground state (12 atoms, 96 k-points, further k-points of its own for the field's response): 53 s on 16 vCPUs (AMD EPYC).", "pydefect, finite-size charge corrections, 7 runs: 2 s each on 4 vCPUs (AMD EPYC), summing to 14 s.", "Its runs, timed or not, include those on the perfect crystal, and any on an element, but not those behind its hull of competing phases."]}}